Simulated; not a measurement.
{"formula": "K3Sr2US6", "space_group": "C2/m", "property": "orbital make-up of the electronic states", "method": {"name": "r²SCAN+rVV10, with Löwdin's projections of the states", "program": "our DFT code", "known_error": "In our tests on 61 crystals, our DFT code and VASP agreed within 0.05 eV on a centre and 1 point on a share nine times in ten, but another choice of orbitals often changes a share by 10 to 60% of itself, and typically moves a centre by 0.1 eV, or by 0.3 for an early metal's d and 0.7 for a metal's p."}, "notes": ["Our DFT code projects the states on free atoms' orbitals, made orthogonal by Löwdin's method, and our own script averages over energy, so counts and shares are approximate.", "A shell's centre is the mean energy of the middle 80% of its filled states, over all its element's atoms, and its marks are the means around their 10% and 90% points. Its count includes its share of the bonds, so a formally empty shell has one too.", "Energies are from the valence-band top, and states are counted down to −12 eV, or −17 for K 3p, U 6d and S 3p. A shell may have gaps between its marks, so its centre is a mean and needn't be a level. Weight in a distant band can pull a mark far out, and the centre too.", "In reality the 5f states of U are much changed by spin–orbit coupling and by correlation, which are left out, so their figures are only a rough guide.", "The shares of the highest filled and the lowest empty state are means over any states that are degenerate with them. Those within 0.3 eV can differ, since a flatter band nearby can outweigh that state.", "The rest of the states lies in shells that aren't named, such as most elements' outer s, or in no orbital, as between the atoms. Most metals' empty p shells aren't projected on, so their neighbours' counts and shares take in part of that weight.", "The empty d shell of Sr is projected on for the shares, and not for the counts.", "The d shells of Sr and U are wide enough to take in part of the neighbours' states, so their weight in the filled states can be too high.", "The remaining notes are on the crystal's structure and ground state.", "A partly filled 5f shell has several states in r²SCAN, and a calculation can end in one that is up to 0.1 eV per atom above the lowest, with another gap and another ranking of the magnetic orders.", "The ground state's moments on uranium are the spins alone, without the orbital moments that spin–orbit coupling brings. The real moments on uranium, and their order, may be quite different, or they may vanish.", "r²SCAN puts the filled 5f levels of uranium too high and the empty ones too low, so the real gap may be much wider than r²SCAN's.", "With spin–orbit coupling a gap in r²SCAN+rVV10 is usually too narrow, so it needn't be nearer the real one than the gap without.", "r²SCAN+rVV10 can choose the wrong magnetic order, or give one to a crystal that really has none."], "caution": "The crystal's structure or ground state is in some doubt; see the notes after the results.", "structure": {"cell": {"a": 7.298, "b": 12.623, "c": 7.625, "beta": 108.71}, "sites": [["K", "2a", 0, 0, 0], ["K", "4g", 0, 0.328, 0], ["Sr", "4h", 0, 0.1663, 0.5], ["U", "2d", 0, 0.5, 0.5], ["S", "4i", 0.2716, 0, 0.7088], ["S", "8j", 0.2201, 0.3499, 0.7093]], "relaxed_in": "r²SCAN+rVV10", "starting_structure": "a calculated one from the Alexandria database"}, "values": {"filled_shells": {"K 3p": {"electrons_per_atom": 6.0, "centre_eV": -13.11, "lower_mark_eV": -13.2, "upper_mark_eV": -12.9}, "U 6d": {"electrons_per_atom": 2.7, "centre_eV": null, "lower_mark_eV": null, "upper_mark_eV": -2.0}, "U 5f": {"electrons_per_atom": 2.8, "centre_eV": -0.82, "lower_mark_eV": -1.7, "upper_mark_eV": 0.0}, "S 3p": {"electrons_per_atom": 5.0, "centre_eV": -1.63, "lower_mark_eV": -2.6, "upper_mark_eV": -0.9}}, "shares_within_0.3_eV_of_the_valence_band_top_percent": {"U 5f": 99}, "shares_within_0.3_eV_of_the_conduction_band_bottom_percent": {"U 5f": 69, "S 3p": 22, "Sr 4d": 4, "the rest": 5}, "shares_of_the_highest_filled_state_percent": {"U 5f": 100}, "shares_of_the_lowest_empty_state_percent": {"U 5f": 75, "S 3p": 13, "Sr 4d": 5, "the rest": 7}, "other_spins_edge_below_the_valence_band_top_eV": 0.62, "other_spins_edge_above_the_conduction_band_bottom_eV": 0.43, "top_and_bottom_have_opposite_spins": false}, "ground_state": {"method": "r²SCAN+rVV10", "program": "our DFT code", "energy_above_hull_meV_per_atom": 0, "magnetic_order": "ferromagnetic", "kind_of_order_is_decided_in_this_method": false}, "notes_on_the_results": {"notes": ["Part of U 6d lies far down, among the s bands, which pull its lower mark down to −11.4 eV, and can pull its centre too, which comes out at −4.08 eV, so neither is given as a value.", "The highest energy at which K 3p holds most of the states is −12.99 eV, and the next band begins 1.00 eV above that.", "The remaining notes are on the crystal's structure and ground state.", "The magnetic order is undecided, since the lowest states are too close to rank with confidence. The spins lie 7.3 Å or more apart and hardly couple, so they would be paramagnetic at all but the lowest temperatures."]}, "run_times": {"this_property": ["Our DFT code, r²SCAN+rVV10 single point with density of states, 2 runs (12 atoms, 4×4×4 k-mesh, 648-point k-mesh for the density of states, spin-polarised): 46 s to 1.8 min each on 16 vCPUs.", "Of these, the runs added for the analysis of the shells (methods run: r²SCAN+rVV10) used 12 vCPU-minutes.", "Of these, the runs added for the analysis of the band edges (methods run: r²SCAN+rVV10) used 29 vCPU-minutes.", "A calculation may also rest on runs that weren't added for it."]}}